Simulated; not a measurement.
{"what": "The passage of one Ag atom through monolayer InSe with no defect.", "series": ["Metals through monolayer InSe with no defect (the metal changes)", "Ag through openings in monolayer InSe (the opening changes)", "Ag through sheets with no defect (the sheet changes)"], "method": "Plane-wave PAW DFT in our DFT code, with a smooth cutoff about 450 eV, Gaussian smearing of 0.01 eV, a dipole correction and a search for lower electronic states at each minimum and top. Structures, and every value that names no other method, are from r²SCAN+rVV10 on Γ alone, at its own lattice constant. The values of HSE06+rVV10, rev-vdW-DF2, RPBE are single points at those structures, and not their own minima or saddles. HSE06's rVV10 has our DFT code's own fitted damping. RPBE has no dispersion. Each value under energies includes the change that r²SCAN+rVV10 gave on a Γ-centred 3×3 k-mesh. The periodic cell is neutral, with one guest, and the sheet free-standing, with no substrate, metal film or field. Energies are static, with no zero-point or thermal terms, and with collinear spin and no spin–orbit coupling.", "search": "The learned potential PET-MAD-S 1.6 proposed the structures: it dropped the atom on up to ten spots of each face (or of one, where they're alike) and put it at 16 random places in the sheet, all within 2.9 Å of the cell's middle, and relaxed 4 ways through, of which 1 had its minima relaxed in DFT. The minima and tops given here were then relaxed in r²SCAN+rVV10, with every atom free and the cell fixed, the tops by a climbing elastic band. The atom was also dropped on any of the usual sites that those lacked in r²SCAN+rVV10 itself. The path is the lowest over all those hops, which may be joined through copies by symmetry. Hops that looked far lower than the highest weren't climbed. No path was tried on which the atom stays behind in place of one of the sheet's, so a lower route may exist. The landings and the path were chosen on the coarser k-mesh. In choosing the deepest minimum, three more within 0.15 eV of the lowest were also compared on the finer one.", "lab_check": "The barriers are unchecked, as we found no measured one for a metal's passage through a known opening. Against related measurements, mostly on supported sheets or bulk crystals, r²SCAN+rVV10 missed two of our marks. Taking a top under the free atom's energy plus 0.3 eV as passable, it gave 4 of 5 reported outcomes (3 of them inferred with DFT's help), but not the only one that was blocked, Au at bilayer silica. For K on graphene it gave a binding 46% (0.46 eV) stronger, and a height just over 7% lower, than those on graphite, against marks of 25% and 7%. It met our marks on 6 bond lengths in graphene's holes (1.2% off on average; 4 are EXAFS fits of N-doped carbon powders) and on adatoms' sites and magnetism (5 of 6 right, but not Co's site).", "known_errors": "The search can miss a lower path or minimum. A second one, with other random starts and twice the effort, moved 5 of 58 random cases' barriers by over 0.1 eV: one down by 0.4 eV (53%), and four up by 8 to 14%. Another learned potential led DFT to a barrier over 0.1 eV lower in 2 of 27 (by 4 to 5%), and to such a deeper minimum in 1 of 28 (by 7% of its binding). Cells about twice as large moved 10 barriers by 0.05 eV on average (1.5% of their mean, but 45% of the smallest), and their binding energies by up to 7%, though the cases that depend most on the k-mesh weren't among them. In 4 cases VASP, on the same structures, differed by up to 0.02 eV in the barrier (at most 8%) and up to 0.13 eV in the binding energy (29% of that one).", "definitions": "A minimum counts if the guest has pulled none of the sheet's atoms from its place, or else only where no other was found. A landing is the lowest such one that an atom dropped from that side relaxed into, which can lie within the sheet, or at which the proposed paths stopped at over 3.2 Å from the middle on that side, if the way from there has the same top. A barrier is the path's top over that landing, so it leaves out the energy to get away again afterwards. The binding energy is the free atom's and the empty sheet's, less that of the deepest minimum that counts, which needn't lie on the path. A height is over the sheet's middle plane, as that lies about the atom. The solid metal is fcc Ag. An atom is out of its place if it has lost over half of its bonds or, except at a landing, if the guest has taken its site. Such exchanges weren't searched for, and can lie much deeper.", "empty_sheet": {"cell": "In32Se32", "unstrained_lattice_constant_A": 4.007, "faces_are_alike": true, "widest_straight_channel_radius_to_the_nuclei_A": 2.31, "cell_moment_muB": {"r²SCAN+rVV10": 0.0, "HSE06+rVV10": 0.0, "rev-vdW-DF2": 0.0, "RPBE": 0.0}, "highest_filled_and_lowest_empty_level_from_the_upper_vacuum_eV": {"r²SCAN+rVV10": [-6.32, -4.19], "HSE06+rVV10": [-6.59, -4.11]}}, "free_atom_moment_muB": {"r²SCAN+rVV10": 1.0, "HSE06+rVV10": 1.0, "rev-vdW-DF2": 1.0, "RPBE": 1.0}, "energies": {"barrier_from_above_eV": {"r²SCAN+rVV10": 0.75, "HSE06+rVV10": 0.88, "rev-vdW-DF2": 0.83, "RPBE": 1.2}, "binding_energy_eV": {"r²SCAN+rVV10": 1.04, "HSE06+rVV10": 0.77, "rev-vdW-DF2": 0.76, "RPBE": -0.12}, "top_over_the_free_atom_eV": {"r²SCAN+rVV10": -0.11, "HSE06+rVV10": 0.12, "rev-vdW-DF2": -0.03, "RPBE": 0.95}, "top_over_the_deepest_minimum_eV": {"r²SCAN+rVV10": 0.92, "HSE06+rVV10": 0.89, "rev-vdW-DF2": 0.74, "RPBE": 0.82}, "deepest_minimum_over_the_solid_metal_eV": {"r²SCAN+rVV10": 2.13}, "top_over_the_solid_metal_eV": {"r²SCAN+rVV10": 3.05}}, "agreement": {"barrier_from_above": "The 4 functionals span 0.45 eV (60% of r²SCAN+rVV10's value), and agree on the sign.", "binding_energy": "The 4 functionals span 1.16 eV (112% of r²SCAN+rVV10's value), and differ in sign.", "top_over_the_free_atom": "The 4 functionals span 1.06 eV (964% of r²SCAN+rVV10's value), and differ in sign."}, "rates": {"about": "log₁₀ of the passages a second of an atom at the upper landing, by Arrhenius's law with an assumed, and not calculated, attempt frequency of 10¹³ per second. It leaves out getting away on the far side, and the atom's leaving by easier ways.", "at_100_C": {"r²SCAN+rVV10": 2.9, "HSE06+rVV10": 1.1, "rev-vdW-DF2": 1.8, "RPBE": -3.2, "spread_in_decades": 6.1}, "at_400_C": {"r²SCAN+rVV10": 7.4, "HSE06+rVV10": 6.4, "rev-vdW-DF2": 6.8, "RPBE": 4.0, "spread_in_decades": 3.4}}, "landing_from_above": {"height_A": 4.27, "nearest_neighbours_A": {"Se": [2.77, 2.77, 2.77]}, "guest_hirshfeld_moment_muB": 0.25, "guest_bader_charge_e": 0.29, "largest_move_of_a_sheet_atom_A": 0.04, "cell_moment_muB": {"r²SCAN+rVV10": 1.0, "HSE06+rVV10": 1.0, "rev-vdW-DF2": 1.0, "RPBE": 1.0}, "about_the_moments": "On the finer k-mesh r²SCAN+rVV10 gives the cell 0.78 μB, so these moments, and the splitting of any levels, come partly from the coarser one.", "highest_filled_and_lowest_empty_level_from_the_upper_vacuum_eV": {"r²SCAN+rVV10": [-4.32, -4.15], "HSE06+rVV10": [-4.32, -4.05]}}, "deepest_minimum": {"height_A": 0.02, "nearest_neighbours_A": {"In": [2.79, 2.79, 2.79, 2.79, 2.79, 2.79]}, "guest_hirshfeld_moment_muB": 0.2, "guest_bader_charge_e": -0.27, "largest_move_of_a_sheet_atom_A": 0.1, "cell_moment_muB": {"r²SCAN+rVV10": 1.0, "HSE06+rVV10": 1.0, "rev-vdW-DF2": 1.0, "RPBE": 1.0}, "highest_filled_and_lowest_empty_level_from_the_upper_vacuum_eV": {"r²SCAN+rVV10": [-4.63, -4.34], "HSE06+rVV10": [-4.71, -4.2]}}, "top_of_the_path": {"height_A": 1.49, "nearest_neighbours_A": {"In": [2.63, 2.64, 2.64], "Se": [2.7, 2.7, 2.7]}, "guest_hirshfeld_moment_muB": 0.11, "guest_bader_charge_e": 0.04, "largest_move_of_a_sheet_atom_A": 0.32, "cell_moment_muB": {"r²SCAN+rVV10": 1.0, "HSE06+rVV10": 1.0, "rev-vdW-DF2": 0.99, "RPBE": 1.0}, "highest_filled_and_lowest_empty_level_from_the_upper_vacuum_eV": {"r²SCAN+rVV10": [-4.41, -4.27], "HSE06+rVV10": [-4.46, -4.18]}, "energy_of_bending_the_sheet_alone_eV": 0.94}, "path": {"about": "From above to below, in r²SCAN+rVV10, without the finer mesh. Energies count from the landing from above, and the images' include the smearing's entropy.", "steps": [{"minimum_eV": 0.0, "height_A": 4.27, "nearest_neighbours_A": {"Se": [2.77, 2.77, 2.77]}}, {"hop": "climbed", "top_eV": 0.85, "images_height_A": [4.27, 3.69, 2.89, 1.85, 1.49, 0.93, 0.34, 0.02], "images_eV": [0.0, 0.2, 0.59, 0.82, 0.85, 0.58, 0.08, -0.01], "images_cell_moment_muB": [1.0, 1.0, 1.0, 1.0, 1.0, 1.0, 1.0, 1.0]}, {"minimum_eV": -0.01, "height_A": 0.02, "nearest_neighbours_A": {"In": [2.79, 2.79, 2.79, 2.79, 2.79, 2.79]}}, {"hop": "a copy of another by symmetry", "top_eV": 0.85, "images_height_A": [-0.02, -0.34, -0.93, -1.49, -1.85, -2.89, -3.69, -4.27], "images_eV": [-0.01, 0.08, 0.58, 0.85, 0.82, 0.59, 0.2, 0.0], "images_cell_moment_muB": [1.0, 1.0, 1.0, 1.0, 1.0, 1.0, 1.0, 1.0]}, {"minimum_eV": 0.0, "height_A": -4.27, "nearest_neighbours_A": {"Se": [2.77, 2.77, 2.77]}}]}, "structures": {"about": "Cartesian positions in Å, from r²SCAN+rVV10, of the guest and of 24 of the sheet's atoms about its way.", "cell": [[16.03, 0.0, 0.0], [-8.015, 13.882, 0.0], [0.0, 0.0, 19.0]], "empty": ["In 0.00 2.31 1.39", "In 0.00 2.31 -1.39", "Se 2.00 1.16 2.67", "Se 2.00 1.16 -2.67", "Se 0.00 4.63 2.67", "Se 0.00 4.63 -2.67", "In 2.00 -1.16 1.39", "In 2.00 -1.16 -1.39", "Se 4.01 -2.31 2.67", "Se 4.01 -2.31 -2.67", "In 4.01 2.31 1.39", "In 4.01 2.31 -1.39", "Se -4.01 -2.31 2.67", "Se -4.01 -2.31 -2.67", "In -4.01 2.31 1.39", "In -4.01 2.31 -1.39", "Se -2.00 1.16 2.67", "Se -2.00 1.16 -2.67", "In 0.00 -4.63 1.39", "In 0.00 -4.63 -1.39", "In -2.00 -1.16 1.39", "In -2.00 -1.16 -1.39", "Se 0.00 -2.31 2.67", "Se 0.00 -2.31 -2.67"], "landing_from_above": ["Ag 0.00 0.00 4.25", "In 0.00 2.34 1.36", "In 0.00 2.32 -1.43", "Se 1.97 1.14 2.68", "Se 2.01 1.16 -2.68", "Se 0.00 4.62 2.67", "Se 0.00 4.64 -2.67", "In 2.02 -1.17 1.36", "In 2.01 -1.16 -1.43", "Se 4.00 -2.31 2.67", "Se 4.02 -2.32 -2.67", "In 4.03 2.33 1.41", "In 4.02 2.32 -1.40", "Se -4.00 -2.31 2.67", "Se -4.02 -2.32 -2.67", "In -4.03 2.33 1.41", "In -4.02 2.32 -1.40", "Se -1.97 1.14 2.68", "Se -2.01 1.16 -2.68", "In 0.00 -4.66 1.41", "In 0.00 -4.64 -1.40", "In -2.02 -1.17 1.36", "In -2.01 -1.16 -1.43", "Se 0.00 -2.28 2.68", "Se 0.00 -2.32 -2.68"], "deepest_minimum": ["Ag 0.00 0.00 0.01", "In 0.00 2.39 1.45", "In 0.00 2.36 -1.46", "Se 2.03 1.17 2.70", "Se 2.04 1.18 -2.73", "Se 0.00 4.69 2.73", "Se 0.00 4.68 -2.71", "In 2.07 -1.20 1.45", "In 2.05 -1.18 -1.47", "Se 4.06 -2.35 2.73", "Se 4.06 -2.34 -2.72", "In 4.01 2.31 1.39", "In 4.01 2.31 -1.40", "Se -4.06 -2.35 2.73", "Se -4.05 -2.34 -2.71", "In -4.01 2.31 1.39", "In -4.01 2.31 -1.40", "Se -2.03 1.17 2.70", "Se -2.04 1.18 -2.73", "In 0.00 -4.63 1.39", "In 0.00 -4.63 -1.40", "In -2.07 -1.20 1.45", "In -2.05 -1.18 -1.46", "Se 0.00 -2.34 2.70", "Se 0.00 -2.35 -2.73"], "top_of_the_path": ["Ag 0.00 0.00 1.53", "In 0.00 2.64 1.42", "In 0.00 2.41 -1.38", "Se 2.11 1.22 2.70", "Se 1.99 1.15 -2.57", "Se 0.00 4.78 2.80", "Se 0.00 4.68 -2.76", "In 2.28 -1.32 1.41", "In 2.09 -1.21 -1.39", "Se 4.14 -2.39 2.80", "Se 4.06 -2.34 -2.77", "In 4.06 2.34 1.37", "In 4.04 2.33 -1.40", "Se -4.14 -2.39 2.80", "Se -4.06 -2.34 -2.77", "In -4.06 2.34 1.37", "In -4.04 2.33 -1.40", "Se -2.10 1.22 2.69", "Se -1.99 1.15 -2.57", "In 0.00 -4.69 1.37", "In 0.00 -4.66 -1.40", "In -2.28 -1.32 1.41", "In -2.09 -1.21 -1.38", "Se 0.00 -2.44 2.70", "Se 0.00 -2.30 -2.57"]}, "run_times": ["relaxation with r²SCAN+rVV10 in our DFT code (4 atoms): 9 s on 8 vCPUs (AMD EPYC).", "starting structures, relaxed by the learned potential PET-MAD-S 1.6 (64 atoms): 29 s on 4 vCPUs (AMD EPYC).", "r²SCAN+rVV10 relaxations in our DFT code, with searches for lower electronic states, 8 runs (64 to 65 atoms): 48 to 201 s each on 16 vCPUs (AMD EPYC, Intel Xeon).", "a search for resting places and paths, by the learned potential PET-MAD-S 1.6 (65 atoms): 258 s on 8 vCPUs (Intel Xeon).", "r²SCAN+rVV10 climbing elastic band in our DFT code, with a search for lower electronic states at its top (65 atoms): 1,025 s on 16 vCPUs (AMD EPYC).", "single points in our DFT code, with searches for lower electronic states, by r²SCAN+rVV10, rev-vdW-DF2, RPBE, 7 runs (1 to 65 atoms): 30 to 568 s each on 16 vCPUs (AMD EPYC, AMD EPYC 9755, Intel Xeon 6975P-C).", "HSE06+rVV10 single point in our DFT code, started from r²SCAN+rVV10's, with searches for lower electronic states, 3 runs (1 to 65 atoms): 14 to 30 s each on one H100.", "HSE06+rVV10 single point in our DFT code, started from r²SCAN+rVV10's, with searches for lower electronic states, 2 runs (64 to 65 atoms): 27 to 42 s each on one H200.", "single points in our DFT code, with searches for lower electronic states, by r²SCAN+rVV10 (64 atoms): 66 s on 16 vCPUs (AMD EPYC).", "r²SCAN+rVV10 relaxation of the solid metal in our DFT code (1 atoms): 7 s on 8 vCPUs (AMD EPYC)."]}